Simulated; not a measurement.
{"series": "A molecule breaks one of a surface atom's bonds (the etchant: HF; the surface: α-cristobalite SiO₂(101) with 4.9 single silanols per nm²; the site: 1; the bond: to *O (a back bond); the atom's end groups: F; the atom's bonds to the solid: 3)", "what_changes": "the proton's relay", "about": "These values are gathered from the members' own records, and the series may have further members that aren't given here. A pair of members is compared in the methods that have both. The methods disagree on it if two put it in opposite orders, each by more than any stated margin, and it's otherwise too close to tell if one is within that margin. Signs are counted likewise. A percentage is null where the mean size is within the margin. Agreement between methods doesn't show that they're right.", "quantities": [{"quantity": "the barrier from the lowest earlier minimum on the surface to the saddle, in eV", "methods_and_checks": ["Plane-wave PAW DFT on slabs in VASP 6.6.1, with no zero-point terms. A learned potential proposed the structures, r²SCAN+rVV10 converged them, and any other method is a single point on those. Where 17 saddles from the same search were set against experiments, mostly for small molecules on silicon and metals, r²SCAN+rVV10's energy from the gas was off by 0.38 eV on average (70% of their mean size), and too low in 16. Against seven measured activation energies of eliminations from silanes, halodisilanes and germanes in the gas, r²SCAN+rVV10 with zero-point terms was off by 0.18 eV on average (8%), and missed our mark on the changes between like reactions (0.28 eV off, or about 100% of their mean size). On those molecules ωB97M-V (7%) and CCSD(T) (5%) met our marks. The highest step of one atom's removal didn't predict the measured activation energies of eight whole etches of Si and SiO₂, and missed our mark. Three of those, all by halogens or their atoms, had a stage for which no path to a stable product was found, and the other five were off by 0.8 eV on average (about 80%). These checks, and any counts of repeated searches, are from calculations in our DFT code, another code. The quickest 26 of 28 steps that were searched afresh in both codes had the same sort of outcome, though in one a search found only a part of the path. Their r²SCAN+rVV10 barriers and other energies differed by a mean 0.018 eV (under 2%), and by at most 0.05 eV but for two reaction energies (0.13 and 0.28 eV), whose searches probably found different products. The other 2 weren't compared. RPBE has no dispersion term, so can put a state that dispersion binds, as it does a large adsorbed molecule, far too high. The methods' agreement is therefore also counted without it. A value “on a cluster” is a hybrid's on the slab, corrected to the named method on a cluster that is cut from it, and so isn't independent of that hybrid's."]}, {"quantity": "the largest rise on the whole way from the reactants to the products, any desorption included, in eV", "methods_and_checks": ["Plane-wave PAW DFT on slabs in VASP 6.6.1, with no zero-point terms. A learned potential proposed the structures, r²SCAN+rVV10 converged them, and any other method is a single point on those. Where 17 saddles from the same search were set against experiments, mostly for small molecules on silicon and metals, r²SCAN+rVV10's energy from the gas was off by 0.38 eV on average (70% of their mean size), and too low in 16. Against seven measured activation energies of eliminations from silanes, halodisilanes and germanes in the gas, r²SCAN+rVV10 with zero-point terms was off by 0.18 eV on average (8%), and missed our mark on the changes between like reactions (0.28 eV off, or about 100% of their mean size). On those molecules ωB97M-V (7%) and CCSD(T) (5%) met our marks. The highest step of one atom's removal didn't predict the measured activation energies of eight whole etches of Si and SiO₂, and missed our mark. Three of those, all by halogens or their atoms, had a stage for which no path to a stable product was found, and the other five were off by 0.8 eV on average (about 80%). These checks, and any counts of repeated searches, are from calculations in our DFT code, another code. The quickest 26 of 28 steps that were searched afresh in both codes had the same sort of outcome, though in one a search found only a part of the path. Their r²SCAN+rVV10 barriers and other energies differed by a mean 0.018 eV (under 2%), and by at most 0.05 eV but for two reaction energies (0.13 and 0.28 eV), whose searches probably found different products. The other 2 weren't compared. RPBE has no dispersion term, so can put a state that dispersion binds, as it does a large adsorbed molecule, far too high. The methods' agreement is therefore also counted without it. A value “on a cluster” is a hybrid's on the slab, corrected to the named method on a cluster that is cut from it, and so isn't independent of that hybrid's."]}, {"quantity": "the saddle's energy from the gas, in eV", "methods_and_checks": ["Plane-wave PAW DFT on slabs in VASP 6.6.1, with no zero-point terms. A learned potential proposed the structures, r²SCAN+rVV10 converged them, and any other method is a single point on those. Where 17 saddles from the same search were set against experiments, mostly for small molecules on silicon and metals, r²SCAN+rVV10's energy from the gas was off by 0.38 eV on average (70% of their mean size), and too low in 16. Against seven measured activation energies of eliminations from silanes, halodisilanes and germanes in the gas, r²SCAN+rVV10 with zero-point terms was off by 0.18 eV on average (8%), and missed our mark on the changes between like reactions (0.28 eV off, or about 100% of their mean size). On those molecules ωB97M-V (7%) and CCSD(T) (5%) met our marks. The highest step of one atom's removal didn't predict the measured activation energies of eight whole etches of Si and SiO₂, and missed our mark. Three of those, all by halogens or their atoms, had a stage for which no path to a stable product was found, and the other five were off by 0.8 eV on average (about 80%). These checks, and any counts of repeated searches, are from calculations in our DFT code, another code. The quickest 26 of 28 steps that were searched afresh in both codes had the same sort of outcome, though in one a search found only a part of the path. Their r²SCAN+rVV10 barriers and other energies differed by a mean 0.018 eV (under 2%), and by at most 0.05 eV but for two reaction energies (0.13 and 0.28 eV), whose searches probably found different products. The other 2 weren't compared. RPBE has no dispersion term, so can put a state that dispersion binds, as it does a large adsorbed molecule, far too high. The methods' agreement is therefore also counted without it. A value “on a cluster” is a hybrid's on the slab, corrected to the named method on a cluster that is cut from it, and so isn't independent of that hybrid's."]}, {"quantity": "the adsorption energy, in eV", "methods_and_checks": ["Plane-wave PAW DFT on slabs in VASP 6.6.1, with no zero-point terms. A learned potential proposed the structures, r²SCAN+rVV10 converged them, and any other method is a single point on those. Where 17 saddles from the same search were set against experiments, mostly for small molecules on silicon and metals, r²SCAN+rVV10's energy from the gas was off by 0.38 eV on average (70% of their mean size), and too low in 16. Against seven measured activation energies of eliminations from silanes, halodisilanes and germanes in the gas, r²SCAN+rVV10 with zero-point terms was off by 0.18 eV on average (8%), and missed our mark on the changes between like reactions (0.28 eV off, or about 100% of their mean size). On those molecules ωB97M-V (7%) and CCSD(T) (5%) met our marks. The highest step of one atom's removal didn't predict the measured activation energies of eight whole etches of Si and SiO₂, and missed our mark. Three of those, all by halogens or their atoms, had a stage for which no path to a stable product was found, and the other five were off by 0.8 eV on average (about 80%). These checks, and any counts of repeated searches, are from calculations in our DFT code, another code. The quickest 26 of 28 steps that were searched afresh in both codes had the same sort of outcome, though in one a search found only a part of the path. Their r²SCAN+rVV10 barriers and other energies differed by a mean 0.018 eV (under 2%), and by at most 0.05 eV but for two reaction energies (0.13 and 0.28 eV), whose searches probably found different products. The other 2 weren't compared. RPBE has no dispersion term, so can put a state that dispersion binds, as it does a large adsorbed molecule, far too high. The methods' agreement is therefore also counted without it. A value “on a cluster” is a hybrid's on the slab, corrected to the named method on a cluster that is cut from it, and so isn't independent of that hybrid's."], "members": [{"member": "MeOH", "r²SCAN+rVV10": -1.5, "CCSD(T) on a cluster": -1.33, "HSE06-D3(BJ)": -1.43, "rev-vdW-DF2": -1.43, "RPBE": -0.78, "ωB97M-V on a cluster": -1.37}, {"member": "iPrOH", "note": "Its own record lists a doubt.", "r²SCAN+rVV10": -1.51, "CCSD(T) on a cluster": -1.31, "HSE06-D3(BJ)": -1.37, "rev-vdW-DF2": -1.38, "RPBE": -0.46, "ωB97M-V on a cluster": -1.37}], "agreement": {"margin": 0.03, "all methods but CCSD(T) on a cluster and RPBE and ωB97M-V on a cluster": {"on_each_member's_sign": {"agree": 2, "disagree": 0}, "on_each_pair's_order": {"agree": 0, "disagree": 0, "too_close_to_tell": 1}}, "all methods": {"on_each_member's_sign": {"agree": 2, "disagree": 0}, "on_each_pair's_order": {"agree": 0, "disagree": 0, "too_close_to_tell": 1}}, "HSE06-D3(BJ) against r²SCAN+rVV10": {"on_each_member's_sign": {"agree": 2, "disagree": 0}, "on_each_pair's_order": {"agree": 0, "disagree": 0, "too_close_to_tell": 1}, "mean_difference": 0.105, "mean_absolute_difference_as_percent_of_the_mean_size": 7.0, "mean_absolute_difference_in_changes_between_members_as_percent_of_their_mean_size": null}, "rev-vdW-DF2 against r²SCAN+rVV10": {"on_each_member's_sign": {"agree": 2, "disagree": 0}, "on_each_pair's_order": {"agree": 0, "disagree": 0, "too_close_to_tell": 1}, "mean_difference": 0.1, "mean_absolute_difference_as_percent_of_the_mean_size": 6.6, "mean_absolute_difference_in_changes_between_members_as_percent_of_their_mean_size": null}, "CCSD(T) on a cluster against r²SCAN+rVV10": {"on_each_member's_sign": {"agree": 2, "disagree": 0}, "on_each_pair's_order": {"agree": 0, "disagree": 0, "too_close_to_tell": 1}, "mean_difference": 0.185, "mean_absolute_difference_as_percent_of_the_mean_size": 12.3, "mean_absolute_difference_in_changes_between_members_as_percent_of_their_mean_size": null}, "RPBE against r²SCAN+rVV10": {"on_each_member's_sign": {"agree": 2, "disagree": 0}, "on_each_pair's_order": {"agree": 0, "disagree": 0, "too_close_to_tell": 1}, "mean_difference": 0.885, "mean_absolute_difference_as_percent_of_the_mean_size": 58.8, "mean_absolute_difference_in_changes_between_members_as_percent_of_their_mean_size": null}, "ωB97M-V on a cluster against r²SCAN+rVV10": {"on_each_member's_sign": {"agree": 2, "disagree": 0}, "on_each_pair's_order": {"agree": 0, "disagree": 0, "too_close_to_tell": 1}, "mean_difference": 0.135, "mean_absolute_difference_as_percent_of_the_mean_size": 9.0, "mean_absolute_difference_in_changes_between_members_as_percent_of_their_mean_size": null}}}, {"quantity": "the reaction energy, in eV", "methods_and_checks": ["Plane-wave PAW DFT on slabs in VASP 6.6.1, with no zero-point terms. A learned potential proposed the structures, r²SCAN+rVV10 converged them, and any other method is a single point on those. Where 17 saddles from the same search were set against experiments, mostly for small molecules on silicon and metals, r²SCAN+rVV10's energy from the gas was off by 0.38 eV on average (70% of their mean size), and too low in 16. Against seven measured activation energies of eliminations from silanes, halodisilanes and germanes in the gas, r²SCAN+rVV10 with zero-point terms was off by 0.18 eV on average (8%), and missed our mark on the changes between like reactions (0.28 eV off, or about 100% of their mean size). On those molecules ωB97M-V (7%) and CCSD(T) (5%) met our marks. The highest step of one atom's removal didn't predict the measured activation energies of eight whole etches of Si and SiO₂, and missed our mark. Three of those, all by halogens or their atoms, had a stage for which no path to a stable product was found, and the other five were off by 0.8 eV on average (about 80%). These checks, and any counts of repeated searches, are from calculations in our DFT code, another code. The quickest 26 of 28 steps that were searched afresh in both codes had the same sort of outcome, though in one a search found only a part of the path. Their r²SCAN+rVV10 barriers and other energies differed by a mean 0.018 eV (under 2%), and by at most 0.05 eV but for two reaction energies (0.13 and 0.28 eV), whose searches probably found different products. The other 2 weren't compared. RPBE has no dispersion term, so can put a state that dispersion binds, as it does a large adsorbed molecule, far too high. The methods' agreement is therefore also counted without it. A value “on a cluster” is a hybrid's on the slab, corrected to the named method on a cluster that is cut from it, and so isn't independent of that hybrid's. A relay comes back unchanged, so it can't change this energy. Any differences here only show which forms of the surface and the product each case's search found."], "members": [{"member": "MeOH", "note": "It's to the lowest product found, which is at another bond or site than the path. The path's own is +0.11 eV in r²SCAN+rVV10.", "r²SCAN+rVV10": -0.46, "HSE06-D3(BJ)": -0.32, "rev-vdW-DF2": -0.36, "RPBE": -0.07}, {"member": "iPrOH", "note": "Its own record lists a doubt. It's to the lowest product found, which is at another bond or site than the path. The path's own is +0.05 eV in r²SCAN+rVV10.", "r²SCAN+rVV10": -0.45, "HSE06-D3(BJ)": -0.31, "rev-vdW-DF2": -0.35, "RPBE": -0.06}], "agreement": {"margin": 0.03, "all methods but RPBE": {"on_each_member's_sign": {"agree": 2, "disagree": 0}, "on_each_pair's_order": {"agree": 0, "disagree": 0, "too_close_to_tell": 1}}, "all methods": {"on_each_member's_sign": {"agree": 2, "disagree": 0}, "on_each_pair's_order": {"agree": 0, "disagree": 0, "too_close_to_tell": 1}}, "HSE06-D3(BJ) against r²SCAN+rVV10": {"on_each_member's_sign": {"agree": 2, "disagree": 0}, "on_each_pair's_order": {"agree": 0, "disagree": 0, "too_close_to_tell": 1}, "mean_difference": 0.14, "mean_absolute_difference_as_percent_of_the_mean_size": 30.8, "mean_absolute_difference_in_changes_between_members_as_percent_of_their_mean_size": null}, "rev-vdW-DF2 against r²SCAN+rVV10": {"on_each_member's_sign": {"agree": 2, "disagree": 0}, "on_each_pair's_order": {"agree": 0, "disagree": 0, "too_close_to_tell": 1}, "mean_difference": 0.1, "mean_absolute_difference_as_percent_of_the_mean_size": 22.0, "mean_absolute_difference_in_changes_between_members_as_percent_of_their_mean_size": null}, "RPBE against r²SCAN+rVV10": {"on_each_member's_sign": {"agree": 2, "disagree": 0}, "on_each_pair's_order": {"agree": 0, "disagree": 0, "too_close_to_tell": 1}, "mean_difference": 0.39, "mean_absolute_difference_as_percent_of_the_mean_size": 85.7, "mean_absolute_difference_in_changes_between_members_as_percent_of_their_mean_size": null}}}]}